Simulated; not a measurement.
{"formula": "PtAuTe3", "space_group": "P2_1/m", "property": "core-level shift in X-ray photoemission", "of": {"line": "Au 4f", "reference": "gold, in space group 225"}, "method": {"name": "r²SCAN without spin–orbit coupling, with a core electron lifted to the Fermi level on one atom in a supercell of 40 atoms, and the valence electrons relaxed (ΔSCF). Our own script subtracts the reference crystal's result", "program": "VASP 6.6.1", "known_error": "In our tests on 43 lines of metals it missed the measured shifts by 0.3 eV on average, and Pd's and Pt's in intermetallics were about 0.6 too high."}, "notes": ["A positive shift is a higher binding energy than the reference's. The initial-state part is from the level's depth in the ground state, and the screening part is positive where the hole is screened less well than in the reference. Satellites, vibrations and surfaces are left out.", "The level's depth is from the crystal's own cell, and the screening part from two runs of the supercell with the same settings, with the hole and without. There the hole's atom is a species of its own, and the others may have softer PAW files.", "The reference was calculated at its measured structure."], "values": {"binding_energy_from_the_fermi_level_eV": 83.82, "binding_energy_shift_eV": -0.18, "initial_state_part_eV": -0.26, "screening_part_eV": 0.08, "counted_from": "the Fermi level", "reference_counted_from": "the Fermi level"}, "structure": {"cell": {"a": 7.44, "b": 3.964, "c": 9.222, "beta": 89.24}, "sites": [["Pt", "2e", 0.093, 0.25, 0.3348], ["Au", "2e", 0.3904, 0.25, 0.7782], ["Te", "2e", 0.0377, 0.25, 0.8298], ["Te", "2e", 0.383, 0.25, 0.1641], ["Te", "2e", 0.7907, 0.25, 0.4932]], "relaxed_in": "r²SCAN+rVV10", "starting_structure": "a calculated one from the Alexandria database"}, "ground_state": {"method": "r²SCAN+rVV10", "program": "our DFT code", "energy_above_hull_meV_per_atom": 95, "magnetic_order": "none"}, "run_times": {"this_property": ["VASP, r²SCAN ground state with its core levels, 2 runs: 14 s (1 atom, 23×23×23 k-mesh) and 2.9 min (10 atoms, 320 k-points) on 16 vCPUs.", "VASP, r²SCAN ΔSCF core-level binding energy from a ground state and a core-hole run, 2 runs: 2.1 min (27 atoms, 4×4×4 k-mesh) and 11 min (40 atoms, 3×3×3 k-mesh) on 16 vCPUs (AMD EPYC).", "Together these used 4.3 vCPU-hours.", "Its runs, timed or not, include those on its reference."]}}